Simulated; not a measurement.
{"formula": "CaLaH5", "space_group": "I4_1md", "property": "band gap", "method": {"name": "HSE06, without phonons or spin–orbit coupling, but for the values that name the coupling", "program": "dft", "known_error": "In our tests on 150 semiconductors to which it gave 1 to 4 eV, HSE06 missed the measured gap by 0.3 eV on average, and was up to about 1 eV too narrow in ionic ones."}, "structure": {"cell": {"a": 5.532, "c": 10.886}, "sites": [["Ca", "4a", 0, 0, 0], ["La", "4a", 0, 0, 0.4722], ["H", "4a", 0, 0, 0.2475], ["H", "16c", 0.2201, 0.2465, 0.8618]], "relaxed_in": "r²SCAN", "starting_structure": "a calculated one, made by putting other elements into a structure from the Materials Project or the Crystallography Open Database and relaxing it with the learned potential PET-OMat"}, "values": {"band_gap_eV": 1.65, "gap_type": "direct", "valence_top_at": "Γ", "conduction_bottom_at": "Γ", "least_direct_gap_eV": 1.65, "band_gap_with_spin_orbit_eV": 1.65}, "ground_state": {"method": "r²SCAN", "program": "dft", "energy_above_hull_meV_per_atom": 24, "band_gap_eV": 1.31, "magnetic_order": "none"}, "notes_on_the_results": {"notes": ["Spin–orbit coupling doesn't change the gap in r²SCAN on this structure, and so is taken not to change HSE06's."]}, "run_times": {"this_property": ["HSE06 single point with band energies (14 atoms, 5×5×5 k-mesh, bands at 2 k-points): 47 s on 16 vCPUs (Intel Xeon).", "r²SCAN+SOC single point with band energies (14 atoms, 75 k-points, with a search for the band edges over many further k-points): 25 s on 16 vCPUs (Intel Xeon).", "Together these used 19 vCPU-minutes.", "Of these, the runs added for a study of the band edges with spin–orbit coupling (methods run: r²SCAN+SOC) used 6.7 vCPU-minutes.", "A calculation may also rest on runs that weren't added for it."]}}